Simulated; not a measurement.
{"formula": "Li3RhF6", "space_group": "R-3", "property": "Bader charges", "method": {"name": "r²SCAN, with Bader's analysis of the density", "program": "our DFT code", "known_error": "In our tests on over 100 crystals, our DFT code's and VASP's mean charges of an element differed by 0.01 e in the median, and by about 0.3 e at most, in perchlorates, where our DFT code's match a calculation with all the electrons."}, "notes": ["A Bader charge is not an oxidation state: in a salt it's usually smaller, and in an alloy it also counts how the atoms share the space.", "Our own script averages the atoms' charges, and gives any maximum of the density on a bond between two like atoms of a non-metal or metalloid to those atoms.", "The remaining notes are on the crystal's structure and ground state.", "In our tests on compounds of Rh, Ir, Pd, Pt or Au with oxygen or a halogen, the gap in r²SCAN was typically 30 to 50% narrower than HSE06's, which may itself be too wide."], "structure": {"cell": {"a": 8.499, "c": 10.069}, "sites": [["Li", "18f", 0.0389, 0.2652, 0.2102], ["Rh", "3a", 0, 0, 0], ["Rh", "3b", 0, 0, 0.5], ["F", "18f", 0.0191, 0.187, 0.8742], ["F", "18f", 0.0162, 0.2052, 0.3959]], "relaxed_in": "r²SCAN", "starting_structure": "a calculated one from the Alexandria database"}, "values": {"mean_charges_e": {"Li": 0.92, "Rh": 1.65, "F": -0.74}, "mean_basin_volumes_Å3": {"Li": 3.1, "Rh": 12.0, "F": 13.9}}, "ground_state": {"method": "r²SCAN", "program": "our DFT code", "energy_above_hull_meV_per_atom": 18, "magnetic_order": "none"}, "notes_on_the_results": {"notes": ["The remaining notes are on the crystal's structure and ground state.", "The crystal lies 18 meV per atom above another structure of this formula, one built by analogy with a form of Li₃ScF₆, in space group P-3c1."]}, "run_times": {"this_property": ["Our DFT code, r²SCAN single point with Bader charges (20 atoms, 196 k-points): 7 s on 16 vCPUs (Intel Xeon)."]}}